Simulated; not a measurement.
{"formula": "Ta5Ru6Sn", "space_group": "P2/m", "property": "Mössbauer parameters", "of": {"nucleus": "119Sn"}, "method": {"name": "r²SCAN", "program": "dft", "known_error": "In our tests its isomer shifts missed 27 measured ones by 0.12 mm/s on average, and its splittings were typically a quarter off, and too large for tin(II)."}, "notes": ["The parameters are for atoms at rest. Velocities are for the γ ray of 23.87 keV. The splitting has the sign of eQVzz, for the excited level's tabulated quadrupole moment Q of −132 mb (Stone, IAEA, INDC(NDS)-0833, 2021).", "The isomer shift is against CaSnO₃ or SnO₂, from the density at the nucleus by a straight line that is fitted to the measured shifts of 27 sites. How well it ranks similar crystals hasn't been tested.", "Spin–orbit coupling is left out, which can move the gradients at and beside Ta and Sn. In our tests it moved some heavy elements' by next to nothing, and Bi's in Bi₂Se₃ by over half."], "values": {"sites": {"Sn": {"isomer_shift_mm_per_s": 1.21, "quadrupole_splitting_mm_per_s": -0.23, "Vzz_1e21_V_per_m2": 2.76, "asymmetry": 0.2, "Vzz_axis": "at 79° to its shortest bond (to Ru)"}}}, "structure": {"cell": {"a": 4.53, "b": 6.099, "c": 7.065, "beta": 103.75}, "sites": [["Ta", "1a", 0, 0, 0], ["Ta", "2m", 0.3538, 0, 0.6574], ["Ta", "2n", 0.3529, 0.5, 0.6585], ["Ru", "2j", 0.5, 0.2453, 0], ["Ru", "4o", 0.13, 0.2477, 0.3216], ["Sn", "1b", 0, 0.5, 0]], "relaxed_in": "r²SCAN", "starting_structure": "a calculated one from the Alexandria database"}, "ground_state": {"method": "r²SCAN", "program": "dft", "energy_above_hull_meV_per_atom": 42, "magnetic_order": "none"}, "notes_on_the_results": {"notes": ["By Löwdin's projections, Sn's valence shell holds 1.23 s and 2.97 p electrons, of which the p orbital along the axis of Vzz holds 1.00 electrons, and the two across it 0.98 each on average. These counts move charge from anions to cations, so they compare only between sites with like neighbours, and to about 0.03 electron. In our tests an imbalance of under 0.2 electron followed the gradient poorly. In a few test crystals an s electron was worth about +3.6 mm/s of shift, and a p electron −0.4."]}, "run_times": {"this_property": ["r²SCAN single point with electric field gradients, 2 runs (12 atoms): 15 s (504 k-points) and 27 s (980 k-points) on 16 vCPUs (AMD EPYC).", "r²SCAN single point (12 atoms, 504 k-points): 23 s on 16 vCPUs (AMD EPYC).", "Together these used 17 vCPU-minutes."]}}